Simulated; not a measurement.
{"formula": "Au5Ga", "space_group": "Cmmm", "property": "plasma frequency and Fermi velocity", "method": {"name": "r²SCAN", "program": "The DFT code and BoltzTraP2 26.3.1", "known_error": "In our tests on 28 metals, its plasma frequencies missed the measured ones by 13% in the median and were mostly too high, most of all in the magnets Fe and FeSn, at 1.7 and 2.6 times the measured."}, "notes": ["BoltzTraP2 interpolated the bands from 6176 irreducible k-points. The sums over the Fermi surface are at 300 K, without spin–orbit coupling. The plasma frequency is Drude's, unscreened. All electrons are taken to have one mean free path λ, which isn't calculated. Correlations that make electrons heavier are left out."], "values": {"plasma_frequency_eV": 6.79, "rms_fermi_velocity_1e5_m_per_s": 10.2, "resistivity_times_mean_free_path_1e-16_ohm_m2": 11.2, "lowest_plasma_frequency_eV": 6.23, "highest_plasma_frequency_eV": 7.38, "resistivity_times_mean_free_path_along_best_axis_1e-16_ohm_m2": 9.35, "resistivity_times_mean_free_path_along_worst_axis_1e-16_ohm_m2": 13.5}, "structure": {"cell": {"a": 3.981, "b": 12.571, "c": 4.139}, "sites": [["Au", "2a", 0, 0, 0], ["Au", "4i", 0, 0.3319, 0], ["Au", "4j", 0, 0.1586, 0.5], ["Ga", "2c", 0.5, 0, 0.5]], "relaxed_in": "r²SCAN", "starting_structure": "a calculated one from the Alexandria database"}, "ground_state": {"method": "r²SCAN", "program": "dft", "energy_above_hull_meV_per_atom": 49, "magnetic_order": "none"}, "notes_on_the_results": {"notes": ["The plasma frequency is 7.38 eV along a, 6.70 along c and 6.23 along b, with a root mean square of 6.79. On their own k-mesh, these sums have 0.29 states per eV and atom at the Fermi level.", "The resistivity times λ is 9.35 × 10⁻¹⁶ Ω m² along a, 11.6 along c and 13.5 along b, with a harmonic mean of 11.2.", "The remaining notes are on the crystal's structure and ground state.", "Another structure of this formula, one from Alexandria in space group P2_1/m, lies 6 meV per atom below the crystal."]}, "run_times": {"this_property": ["r²SCAN single point with band energies (6 atoms, 400 k-points, bands at 132 k-points): 31 s on 4 vCPUs (Intel Xeon).", "r²SCAN single point with band energies, 13 runs (6 atoms, 400 k-points): from 9 s (bands at 1,122 k-points) to 36 s (bands at 1,235 k-points) on 16 vCPUs (Intel Xeon), summing to 4.4 min.", "BoltzTraP2, band interpolation and Boltzmann transport, 4 runs (6 atoms, 4 bands): from 8 s (132 irreducible k-points) to 39 s (2,244 irreducible k-points) on 4 vCPUs (AMD EPYC), summing to 70 s.", "BoltzTraP2, band interpolation and Boltzmann transport (6 atoms, 4 bands, 6,176 irreducible k-points): 2.0 min on 32 vCPUs (Intel Xeon).", "Together these used 2.4 vCPU-hours."]}}